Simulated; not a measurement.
{"formula": "Ni3InSnS2", "space_group": "R-3m", "property": "magnetic ground state among collinear orders", "method": {"name": "r²SCAN", "program": "dft", "known_error": "On metals of V to Ni other than oxides and halides in our tests, it told rightly whether a magnet has a net moment or is an antiferromagnet in 82 of 96, made strong magnets' net moments 14% too large on average, and gave moments to 13 of 22 that have no magnetic order. Its competing phases and elements may have used any of our builds. Put on one zero, their energies agreed within 0.13 meV per atom in nine of ten, but about one magnetic run in fifty ended in another state."}, "notes": ["The moments are spins alone, and a site's is that within a sphere whose radius is about 0.4 of its atom's shortest bond.", "The values leave out spin–orbit coupling."], "caution": "Some of these results are doubtful; see the notes after them.", "values": {"magnetic_order": "ferromagnetic", "kind_of_order_is_decided_in_this_method": false, "net_moment_μB_per_formula_unit": 0.27, "magnetisation_T": 0.027, "site_moments_μB": {"Ni": 0.07}, "spin_polarisation_at_fermi_level_percent": -8, "list_of_orders": [{"order": "no moments", "energy_meV_per_magnetic_atom": -0.5}, {"order": "parallel spins", "energy_meV_per_magnetic_atom": 0}]}, "structure": {"cell": {"a": 5.454, "c": 13.213}, "sites": [["Ni", "9d", 0.5, 0, 0.5], ["In", "3b", 0, 0, 0.5], ["Sn", "3a", 0, 0, 0], ["S", "6c", 0, 0, 0.278]], "relaxed_in": "r²SCAN", "starting_structure": "a calculated one from the Open Quantum Materials Database"}, "ground_state": {"method": "r²SCAN", "program": "dft", "energy_above_hull_meV_per_atom": 26}, "notes_on_the_results": {"notes": ["By their coarse meshes of k-points, the list's energies can be several meV off.", "The polarisation is averaged over about 0.1 eV, and is negative since it favours the minority spin.", "The crystal lies 26 meV per atom above another structure of this formula, one from OQMD in space group R-3m too but with its atoms arranged differently.", "The magnetic order is undecided, since the lowest states are too close to rank with confidence. The values are for one of them. DFT often gives a metal weak moments that the real one lacks, so this one's may not be real.", "This is the lowest state found from seven collinear starts. The list's distances and energies, per Ni, are from rougher runs with fewer k-points, on the structure relaxed from parallel spins. With the full k-points, and relaxed only where that promised a gain, the best other state lies 0.5 meV per Ni higher.", "Its states at the Fermi level have no value with spin–orbit coupling, since the ground state and the further runs with it and without it don't all have the same net moment, which may or may not be the coupling's doing."]}}